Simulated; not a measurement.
{"formula": "Ti5Ge3", "space_group": "P6_3/mcm", "property": "relaxed structure and ground state", "method": {"name": "PBE+D3", "program": "dft", "in_general": "The crystal is relaxed with density functional theory in a plane-wave PAW code, using PBE+D3, with spin. That is PBE, a GGA functional, with the D3(BJ) correction for dispersion forces. DFT starts from a learned potential's guess (PET-MAD or PET-OMat) where that lies near the starting structure, and from the starting structure too where the guess goes far. A few collinear magnetic orders are tried wherever a moment survives, and the relaxation keeps the starting symmetry unless such an order lowers it. All this is at 0 K, for perfectly ordered crystals, without zero-point energy, spin–orbit coupling or a Hubbard U."}, "structure": {"cell": {"a": 7.485, "c": 5.128}, "sites": [["Ti", "4d", "1/3", "2/3", 0], ["Ti", "6g", 0.248, 0, 0.25], ["Ge", "6g", 0.6095, 0, 0.25]], "relaxed_in": "PBE+D3", "starting_structure": "a measured one from the Crystallography Open Database", "before_relaxation": {"space_group": "P6_3/mcm", "cell": {"a": 7.537, "c": 5.223}, "sites": [["Ti", "4d", "1/3", "2/3", 0], ["Ti", "6g", 0.23, 0, 0.25], ["Ge", "6g", 0.6, 0, 0.25]]}}, "values": {"volume_Å3_per_atom": 15.55, "density_g_per_cm3": 6.1, "formation_energy_eV_per_atom": -0.759, "band_gap_eV": 0.0, "magnetic_order": "none"}, "measured": ["Measured at an unlisted temperature: a = 7.537 Å and c = 5.223 Å (Journal of Metals 3, 772, 1951; COD 1539020). The relaxed volume is 3.2% smaller. In the measured cell, the relaxed fractional coordinates put every atom within 0.14 Å of its measured place."], "notes_on_the_results": {"notes": ["Relaxed Ti₅Ge₃: space group P6_3/mcm, 16 atoms in the primitive cell, 15.55 Å³ per atom, 6.10 g/cm³", "Neighbours: Ti1 has 8 Ti (2 at 2.56 and 6 at 3.14 Å) and 6 Ge at 2.64 Å. Ti2 has 5 Ge (2 at 2.56, 1 at 2.71 and 2 at 2.78 Å) and 10 Ti (4 at 3.14, 4 at 3.17 and 2 at 3.22 Å). Ge has 9 Ti at 2.56 to 2.78 Å and 2 Ge at 3.04 Å.", "Formation energy: −0.759 eV per atom, from ω-Ti (space group P6/mmm; PBE+D3 puts this form 15 meV per atom lower than hcp Ti) and Ge (space group Fd-3m).", "Magnetism: no moments. No lower state came from starting with parallel spins.", "Band gap (PBE+D3): none, so it is a metal. The density of states at the Fermi level, averaged over about 0.1 eV, is 0.59 per eV per atom."]}, "run_times": {"this_calculation": ["PBE+D3 single point, 5 runs (16 atoms): from 9 s (45 k-points, spin-polarised) to 16 s (175 k-points, spin-polarised, light settings) on 4 vCPUs (AMD EPYC), summing to 57 s.", "PBE+D3 relaxation (16 atoms, 175 k-points, 6 steps): 22 s on 4 vCPUs (AMD EPYC).", "PBE+D3 single point with band energies (16 atoms, 216 k-points, bands at 104 k-points): 7 s on 16 vCPUs (AMD EPYC).", "s-dftd3, D3 dispersion energies at several volumes (16 atoms): 1 s on 4 vCPUs (AMD EPYC).", "Together these used 7.2 vCPU-minutes."]}}